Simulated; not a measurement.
{"material": "amorphous Ga₀.₉Zn₀.₁O₁.₄₅ on Si", "family": "amorphous insulators on silicon, germanium and other cubic channels", "design": {"channel": "Si", "host": "Ga", "guest": "Zn", "share": 0.1, "nitrogen": 0}, "what": "one cell of amorphous Ga₀.₉Zn₀.₁O₁.₄₅", "formula": "Ga46Zn5O74", "method": "Quenched from the melt with the learned potential PET-MAD, which also gave the vibrations, and relaxed with its cell in r²SCAN (our DFT code). The gap with vibrations is from one snapshot, so its difference from the gap at rest is noisy. A gap is at Γ. It passes over one filled level for every 20 anions, and up to as many empty ones that are spread over fewer than ten atoms. The optical permittivity is from r²SCAN in VASP.", "check_against_measurements": {"summary": "This method failed its check, against internal photoemission from one group on 12 channels and photoemission from seven groups on silicon. Between channels, a change in the insulator's conduction edge over the channel's valence edge was 0.68 eV off (root mean square), where 0.5 was allowed and predicting no change gives 0.70. A change of insulator was 0.69 eV off for electrons, against 0.64, and 0.87 for holes, against 0.92. Without silica, both were about twice as far off as predicting no change. Against internal photoemission, the conduction edges of insulators other than silica lay 0.5 eV too low on silicon, on average, and 0.5 eV too high on germanium. Barriers for holes were 0.7 eV too high on average, and Al₂O₃'s and HfO₂'s on silicon 0.9 to 2.3 eV too high. Nine of the alloy channels weren't compared, SiGe among them. The channel's gap, which the barrier for electrons subtracts, is unchecked, as are the density, the permittivity and the bonds.", "properties": {}}, "caveats": ["By our own rule, a cell is partly crystallised if its cations' strongest Bragg peak is over half a perfect crystal's. Glassy ones have 0.15 to 0.4 of it, and some lie between.", "The hybrid's gaps of these glasses can miss those of real films by about 2 eV either way. Silica's is 9.9 eV against a measured 8.9 (Afanas'ev and Stesmans, 2000)."], "quench_ps": 14.7, "partly_crystallised": false, "density_g_cm3": 5.128, "optical_permittivity_zz": 3.51, "gap_ev": {"r2scan": 2.364, "hse06": 3.551, "dielectric_dependent_pbe0": 4.639, "dielectric_dependent_pbe0_with_vibrations": 4.542}, "cations": {"Ga": {"anions_around": 4.5, "median_bond_angstrom": 1.89}, "Zn": {"anions_around": 4.4, "median_bond_angstrom": 2.021}}, "largest_force_left_ev_angstrom": 0.034, "structure_from_learned_potential": {"lattice_angstrom": [[11.561, 0.0, 0.0], [0.0, 11.561, 0.0], [0.0, 0.0, 11.561]], "sites_fractional": [["Zn", 0.7578, 0.5433, 0.0337], ["O", 0.0212, 0.3365, 0.7286], ["O", 0.9439, 0.8079, 0.1365], ["O", 0.3047, 0.719, 0.3458], ["O", 0.5107, 0.2553, 0.7497], ["O", 0.7926, 0.9371, 0.6493], ["O", 0.0587, 0.6793, 0.266], ["Ga", 0.6634, 0.7599, 0.3977], ["O", 0.1578, 0.926, 0.2688], ["Zn", 0.6054, 0.462, 0.2438], ["O", 0.1252, 0.5863, 0.7529], ["O", 0.5536, 0.9829, 0.1163], ["O", 0.2414, 0.1842, 0.8723], ["O", 0.9031, 0.5621, 0.7734], ["Ga", 0.885, 0.8945, 0.7722], ["O", 0.3319, 0.0207, 0.7326], ["Ga", 0.5724, 0.7194, 0.1318], ["Ga", 0.7637, 0.6395, 0.7963], ["Zn", 0.6652, 0.9737, 0.2493], ["Ga", 0.8985, 0.0783, 0.1971], ["O", 0.7294, 0.7132, 0.0803], ["Ga", 0.8158, 0.8466, 0.0257], ["Ga", 0.2984, 0.8479, 0.2496], ["Ga", 0.4365, 0.0588, 0.1856], ["Ga", 0.706, 0.3505, 0.4806], ["Zn", 0.2646, 0.2253, 0.2375], ["Ga", 0.4098, 0.718, 0.4701], ["O", 0.1725, 0.4611, 0.5476], ["O", 0.1568, 0.9819, 0.5507], ["Ga", 0.9477, 0.7905, 0.3024], ["Ga", 0.5074, 0.5642, 0.8898], ["Ga", 0.0747, 0.7086, 0.1031], ["O", 0.6905, 0.7066, 0.6697], ["O", 0.9091, 0.1251, 0.5707], ["Ga", 0.6026, 0.5805, 0.6091], ["Ga", 0.6446, 0.0474, 0.0046], ["Ga", 0.3172, 0.0505, 0.9343], ["O", 0.5199, 0.712, 0.971], ["O", 0.4974, 0.5395, 0.7249], ["O", 0.0008, 0.8877, 0.4292], ["Ga", 0.0237, 0.0493, 0.9288], ["O", 0.5032, 0.5695, 0.1841], ["Ga", 0.5297, 0.8523, 0.8916], ["O", 0.8194, 0.7632, 0.3949], ["Ga", 0.5005, 0.242, 0.3334], ["O", 0.3551, 0.3094, 0.3784], ["Ga", 0.8334, 0.2493, 0.9803], ["O", 0.6712, 0.5559, 0.8899], ["O", 0.6697, 0.9173, 0.9132], ["O", 0.895, 0.9591, 0.9142], ["Ga", 0.2046, 0.5388, 0.8856], ["Ga", 0.3318, 0.7566, 0.9996], ["O", 0.2319, 0.7783, 0.6665], ["Ga", 0.3199, 0.4451, 0.4715], ["Ga", 0.3581, 0.8675, 0.6807], ["O", 0.602, 0.8079, 0.2636], ["O", 0.3966, 0.7512, 0.15], ["O", 0.4059, 0.8654, 0.5247], ["O", 0.0007, 0.8085, 0.701], ["Ga", 0.0064, 0.6852, 0.8088], ["O", 0.4262, 0.1088, 0.5359], ["O", 0.5599, 0.0943, 0.341], ["Ga", 0.9592, 0.431, 0.8444], ["Ga", 0.1447, 0.2656, 0.9611], ["O", 0.1077, 0.6832, 0.507], ["O", 0.0215, 0.0488, 0.0992], ["O", 0.5039, 0.8245, 0.7344], ["O", 0.7789, 0.9913, 0.1095], ["Ga", 0.2049, 0.6157, 0.6201], ["Ga", 0.1197, 0.4417, 0.1267], ["O", 0.2025, 0.807, 0.0932], ["O", 0.8112, 0.1862, 0.7786], ["O", 0.3782, 0.3491, 0.5869], ["O", 0.099, 0.4266, 0.9472], ["O", 0.1936, 0.2118, 0.6142], ["Ga", 0.8661, 0.3648, 0.227], ["O", 0.0406, 0.0631, 0.7582], ["O", 0.5872, 0.3665, 0.3724], ["Ga", 0.637, 0.8715, 0.6496], ["O", 0.9902, 0.21, 0.9337], ["Ga", 0.4865, 0.987, 0.4409], ["O", 0.8531, 0.2267, 0.1427], ["O", 0.2696, 0.4178, 0.7853], ["Ga", 0.3039, 0.205, 0.4948], ["O", 0.9903, 0.126, 0.3303], ["O", 0.4761, 0.1064, 0.9278], ["O", 0.3776, 0.8894, 0.9227], ["Ga", 0.3463, 0.5955, 0.2089], ["O", 0.8493, 0.4043, 0.9526], ["Ga", 0.4667, 0.1151, 0.6924], ["O", 0.2147, 0.57, 0.1156], ["O", 0.2245, 0.1355, 0.3736], ["Ga", 0.1721, 0.3612, 0.671], ["O", 0.833, 0.3192, 0.3792], ["O", 0.3492, 0.5944, 0.546], ["Ga", 0.4231, 0.3932, 0.7358], ["O", 0.7477, 0.4585, 0.1739], ["O", 0.5598, 0.6555, 0.4662], ["O", 0.6022, 0.0331, 0.6891], ["O", 0.2974, 0.05, 0.1028], ["O", 0.1842, 0.2977, 0.1136], ["O", 0.7039, 0.4682, 0.5788], ["O", 0.7991, 0.0285, 0.3411], ["O", 0.1636, 0.9752, 0.9403], ["Ga", 0.8578, 0.1642, 0.4243], ["Ga", 0.1621, 0.6272, 0.3709], ["O", 0.3365, 0.6208, 0.9125], ["Ga", 0.1816, 0.0699, 0.6868], ["Ga", 0.1067, 0.0267, 0.3902], ["O", 0.7045, 0.1972, 0.5222], ["Ga", 0.9543, 0.1911, 0.7107], ["O", 0.3984, 0.9551, 0.3059], ["O", 0.0726, 0.6567, 0.9531], ["O", 0.2633, 0.509, 0.3287], ["Ga", 0.1558, 0.9678, 0.1077], ["O", 0.4359, 0.2191, 0.1886], ["O", 0.6762, 0.203, 0.9766], ["Zn", 0.838, 0.9241, 0.4777], ["Ga", 0.7393, 0.116, 0.655], ["Ga", 0.0957, 0.8345, 0.5697], ["O", 0.992, 0.4544, 0.2073], ["O", 0.8505, 0.758, 0.8651], ["Ga", 0.5333, 0.2559, 0.9127], ["O", 0.4752, 0.4046, 0.9142], ["O", 0.6281, 0.8945, 0.4878]]}, "structure_after_r2scan": {"lattice_angstrom": [[12.015, 0.008, -0.021], [0.008, 11.668, -0.294], [-0.021, -0.294, 10.906]], "sites_fractional": [["Zn", 0.8148, 0.5548, 0.0364], ["O", 0.0164, 0.3252, 0.7146], ["O", 0.9399, 0.8233, 0.1563], ["O", 0.2974, 0.7081, 0.3478], ["O", 0.5051, 0.2788, 0.7735], ["O", 0.7916, 0.9239, 0.6524], ["O", 0.0464, 0.6769, 0.2769], ["Ga", 0.6533, 0.7766, 0.4133], ["O", 0.1616, 0.9121, 0.2659], ["Zn", 0.6067, 0.4511, 0.1641], ["O", 0.1492, 0.6196, 0.8146], ["O", 0.5444, 0.9545, 0.0589], ["O", 0.2143, 0.1824, 0.8637], ["O", 0.9188, 0.5572, 0.7543], ["Ga", 0.8813, 0.8794, 0.7709], ["O", 0.3242, 0.0298, 0.7322], ["Ga", 0.603, 0.7207, 0.1293], ["Ga", 0.7788, 0.63, 0.7798], ["Zn", 0.673, 0.9772, 0.2561], ["Ga", 0.9033, 0.082, 0.1985], ["O", 0.7506, 0.7159, 0.0893], ["Ga", 0.8288, 0.8417, 0.0322], ["Ga", 0.3004, 0.845, 0.2694], ["Ga", 0.4505, 0.0398, 0.1617], ["Ga", 0.6974, 0.366, 0.445], ["Zn", 0.2578, 0.181, 0.224], ["Ga", 0.4029, 0.7159, 0.4759], ["O", 0.1721, 0.4721, 0.5985], ["O", 0.1583, 0.9804, 0.5557], ["Ga", 0.9349, 0.7878, 0.3226], ["Ga", 0.5579, 0.5493, 0.9031], ["Ga", 0.0405, 0.7026, 0.111], ["O", 0.6894, 0.7043, 0.6757], ["O", 0.8752, 0.1237, 0.5792], ["Ga", 0.5982, 0.5906, 0.6093], ["Ga", 0.6658, 0.0311, 0.9867], ["Ga", 0.3053, 0.0545, 0.9198], ["O", 0.543, 0.7068, 0.969], ["O", 0.5076, 0.5342, 0.7387], ["O", 0.9979, 0.8898, 0.4414], ["Ga", 0.0239, 0.043, 0.924], ["O", 0.5136, 0.5945, 0.1773], ["Ga", 0.5212, 0.8512, 0.9064], ["O", 0.8047, 0.7792, 0.4067], ["Ga", 0.5102, 0.2416, 0.286], ["O", 0.3662, 0.2686, 0.3356], ["Ga", 0.8229, 0.2452, 0.9656], ["O", 0.7084, 0.5464, 0.8894], ["O", 0.6667, 0.9104, 0.8698], ["O", 0.8957, 0.9582, 0.918], ["Ga", 0.2248, 0.5152, 0.9182], ["Ga", 0.285, 0.7688, 0.9664], ["O", 0.235, 0.7894, 0.688], ["Ga", 0.2914, 0.4571, 0.4885], ["Ga", 0.3594, 0.8772, 0.6909], ["O", 0.6035, 0.8226, 0.2634], ["O", 0.3516, 0.7697, 0.1267], ["O", 0.3907, 0.8683, 0.5187], ["O", 0.0089, 0.8023, 0.7213], ["Ga", 0.0036, 0.6773, 0.8327], ["O", 0.4351, 0.1139, 0.5453], ["O", 0.554, 0.0883, 0.3081], ["Ga", 0.9613, 0.4301, 0.84], ["Ga", 0.1227, 0.2649, 0.9693], ["O", 0.1118, 0.6859, 0.5261], ["O", 0.0267, 0.0435, 0.1039], ["O", 0.5046, 0.8397, 0.7307], ["O", 0.7705, 0.9846, 0.1063], ["Ga", 0.2042, 0.6299, 0.654], ["Ga", 0.1501, 0.4268, 0.196], ["O", 0.1462, 0.7887, 0.0372], ["O", 0.8086, 0.2087, 0.7885], ["O", 0.3859, 0.357, 0.5556], ["O", 0.1033, 0.4133, 0.9174], ["O", 0.2128, 0.2198, 0.6134], ["Ga", 0.8732, 0.3706, 0.2175], ["O", 0.0366, 0.0575, 0.7456], ["O", 0.5974, 0.3649, 0.3146], ["Ga", 0.64, 0.9034, 0.6825], ["O", 0.9837, 0.1995, 0.9299], ["Ga", 0.4834, 0.9885, 0.4444], ["O", 0.8525, 0.2223, 0.1376], ["O", 0.2917, 0.4122, 0.7993], ["Ga", 0.3204, 0.2022, 0.4828], ["O", 0.9913, 0.1263, 0.3442], ["O", 0.452, 0.1123, 0.8974], ["O", 0.364, 0.8812, 0.8997], ["Ga", 0.3719, 0.6099, 0.1164], ["O", 0.8625, 0.3956, 0.9555], ["Ga", 0.4667, 0.1269, 0.7218], ["O", 0.2358, 0.5271, 0.103], ["O", 0.2189, 0.1228, 0.3786], ["Ga", 0.1709, 0.3518, 0.7014], ["O", 0.8391, 0.3293, 0.3772], ["O", 0.3409, 0.6001, 0.5605], ["Ga", 0.427, 0.3985, 0.7161], ["O", 0.7642, 0.4728, 0.1756], ["O", 0.5503, 0.6685, 0.4689], ["O", 0.6102, 0.0665, 0.6991], ["O", 0.2988, 0.0471, 0.1017], ["O", 0.1825, 0.2851, 0.1234], ["O", 0.687, 0.475, 0.5627], ["O", 0.8036, 0.0396, 0.3402], ["O", 0.1639, 0.9759, 0.9315], ["Ga", 0.8544, 0.1797, 0.4254], ["Ga", 0.1598, 0.6359, 0.3759], ["O", 0.344, 0.6196, 0.9406], ["Ga", 0.1823, 0.0868, 0.6929], ["Ga", 0.1026, 0.0218, 0.3975], ["O", 0.696, 0.2213, 0.5071], ["Ga", 0.9488, 0.1838, 0.7226], ["O", 0.4024, 0.9548, 0.2985], ["O", 0.9778, 0.6147, 0.9905], ["O", 0.2131, 0.4864, 0.3477], ["Ga", 0.1516, 0.9514, 0.1021], ["O", 0.4788, 0.2018, 0.1214], ["O", 0.6715, 0.1869, 0.9751], ["Zn", 0.8443, 0.9468, 0.4892], ["Ga", 0.7235, 0.16, 0.6536], ["Ga", 0.1011, 0.8394, 0.5913], ["O", 0.0043, 0.4433, 0.2058], ["O", 0.8523, 0.7531, 0.8682], ["Ga", 0.5233, 0.2521, 0.9595], ["O", 0.5312, 0.4165, 0.9964], ["O", 0.6143, 0.9131, 0.5007]]}, "run_times": ["r²SCAN and HSE06 on the channel's crystal in our DFT code (8 atoms): 26 s on 16 vCPUs (Intel Xeon).", "melt, quench and vibrations of the glass with PET-MAD, 6 runs (125 atoms): 3,439 to 6,053 s each on 4 vCPUs (AMD EPYC).", "r²SCAN relaxation of the glass in our DFT code, 6 runs (125 atoms): 181 to 2,548 s each on 16 vCPUs (AMD EPYC, Intel Xeon).", "levels of the glass in our DFT code, once with HSE06 and twice with dielectric-dependent PBE0, 6 runs (125 atoms): 420 to 865 s each on 16 vCPUs (AMD EPYC, Intel Xeon).", "melt and quench of the insulator on the channel with PET-MAD, 10 runs (241 atoms): 1,138 to 1,603 s each on 16 vCPUs (AMD EPYC).", "r²SCAN relaxation of the stack in our DFT code, 10 runs (241 atoms): 120 to 418 s each on 16 vCPUs (AMD EPYC, Intel Xeon)."]}